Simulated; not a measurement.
{"formula": "Ti2InGa", "space_group": "P4/mmm", "property": "optical response and colour of a metal", "method": {"name": "r²SCAN", "program": "dft", "known_error": "In our tests on 21 metals, its reflectance near 633 nm missed the measured one by 4 percentage points in the median, but by 19 to 28 in copper, TiN and AuAl₂, and in an earlier test by 38 in VN."}, "notes": ["The spectrum is that of independent particles, without local fields or spin–orbit coupling. The free electrons' damping isn't calculated, but taken as 0.1 eV. The transitions between bands are smeared by 0.1 eV, and their lifetimes, which would smooth peaks and dips, are left out.", "A reflectance is a flat surface's at normal incidence, and the colour is that of its mirror reflection in daylight. They and ε are means over polarisations. The film is free-standing and has that mean ε, and the sunlight is AM1.5G. The sphere is far smaller than the wavelength, and a value for a range is a mean over photon energy.", "The lowest plasmon is taken as the first energy at which ε₁ rises through zero with an ε₂ under 2, or under 5 if that zero is sharp. The strongest peak of energy loss can lie far higher. Over 8 eV ε₁ often grazes zero, so the plasmon can be many eV wide, and another zero could have counted. Its energy hasn't been tested against measurement."], "caution": "The crystal's structure or ground state is in some doubt; see the notes after the results.", "structure": {"cell": {"a": 4.079, "c": 4.137}, "sites": [["Ti", "2e", 0, 0.5, 0.5], ["In", "1a", 0, 0, 0], ["Ga", "1c", 0.5, 0.5, 0]], "relaxed_in": "r²SCAN", "starting_structure": "a calculated one from the Alexandria database"}, "values": {"unscreened_plasma_energy_of_free_electrons_eV": 4.54, "least_unscreened_plasma_energy_over_polarisations_eV": 3.9, "polarisation_of_plasmon_and_onset": "across c", "lowest_plasmon_eV": 14.52, "interband_onset_eV": null, "reflectance_percent": {"450 nm": 45, "550 nm": 48, "633 nm": 48, "650 nm": 48}, "permittivity_at_633_nm": {"ε1": 3.7, "ε2": 17}, "interband_ε2": {"0.5 eV": 28, "0.75 eV": 18, "1 eV": 19, "1.25 eV": 22, "1.5 eV": 19, "2 eV": 17, "3 eV": 13, "5 eV": 16}, "colour_CIELAB": {"L*": 75, "a*": -1, "b*": 3, "C*": 3}, "sunlight_absorbed_by_an_opaque_piece_percent": 48, "daylight_through_a_10_nm_film_percent": 27, "width_of_hyperbolic_range_eV": 0.0, "absorption_of_a_small_sphere_in_water_um2_per_um3": {"400 to 700 nm": 15, "700 to 1350 nm": 6.4}, "mean_interband_ε2_from_800_to_2500_nm": 21}, "ground_state": {"method": "r²SCAN", "program": "dft", "energy_above_hull_meV_per_atom": 64, "magnetic_order": "none"}, "notes_on_the_results": {"notes": ["The free electrons' plasma energy is 4.54 eV (4.8 across c and 3.9 along c). The plasmon is given for light polarised across c, where the crystal conducts best. That polarisation's ε₁ first rises through zero at 1.16 eV, but with an ε₂ of 20 that is too damped to count as a plasmon. The lowest zero that is sharp, or has little loss, is the plasmon at 14.52 eV.", "Up to 8 eV, the mean ε₂ of the transitions between bands has local peaks of 22 at 1.2 eV and 18 at 5.5 eV. For light polarised across c, the ε₂ of the transitions between bands is already over 1 at 0.3 eV, the lowest energy that is looked at, so no onset is given. A clear window, in which it stays under 1 just above the plasmon, is looked for only where the plasmon lies under 5 eV.", "Between 0.5 and 5 eV, a small sphere of it in water absorbs with its most prominent peak at 4.04 eV, where its cross-section for each volume is 31 μm² per μm³ and ε is 1.5 + 8.8i for the polarisation that absorbs most. The sphere's plasmon needs ε₁ near −3.5 and a small ε₂.", "From 4.94 eV to 5.54 eV, ε₁ is negative for one polarisation and positive for another, and that is the widest of several such stretches. But to count as hyperbolic it has to be larger in size than ε₂ in both, and no such range is 0.05 eV wide. Within that stretch it comes nearest at 5.32 eV, where ε is −4.6 + 18i across c and 4.0 + 14i along c.", "The remaining notes are on the crystal's structure and ground state.", "Another structure of this formula, one from OQMD in space group P4/mmm too but with its atoms arranged differently, lies 40 meV per atom below the crystal."]}, "run_times": {"this_property": ["r²SCAN single point with independent-particle optics (4 atoms, 864 k-points, 58 bands, k·p interpolation between the k-points): 37 s on 4 vCPUs (Intel Xeon)."]}}